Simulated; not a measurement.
{"formula": "U2O(PO4)2", "space_group": "Cmce", "property": "refractive index and optical absorption", "method": {"name": "r²SCAN+U by independent particles, moved to HSE06's gap, without excitons, local fields, phonons or spin–orbit coupling", "program": "dft", "known_error": "We have no test on magnets, and in our tests on 54 other crystals with direct gaps over 1.2 eV, it missed the refractive index measured below the gap by 3% on average."}, "notes": ["Spin–orbit coupling, which is left out, splits a partly filled f shell, and may change the gap and this spectrum markedly.", "The onsets share the error of HSE06's gap. We have no test on such magnets, and in our tests on four magnetic dioxides of actinides HSE06 missed the measured gap by 0.3 eV on average.", "Coordinates of k are in the reciprocal axes of the conventional cell.", "The remaining notes are on the crystal's structure and ground state.", "The ground state's moments on uranium are the spins alone, without the orbital moments that spin–orbit coupling brings. The real moments on uranium, and their order, may be quite different, or they may vanish.", "In our tests on UO₂, CeO₂ and CeF₃, the gap in r²SCAN+U was about 1 to 3 eV too narrow (against the measured gaps in Chen and Kaltsoyannis, J. Phys. Chem. C 126, 11426, 2022; Lukens et al., Chemical Science, 2023; and Itoh et al., Journal of Luminescence, 2009).", "With spin–orbit coupling a gap in r²SCAN+U is usually too narrow, so it needn't be nearer the real one than the gap without.", "r²SCAN+U can choose the wrong magnetic order, or give one to a crystal that really has none."], "values": {"refractive_index_at_long_wavelengths": 1.72, "electronic_permittivity": 2.98, "refractive_index_at_589_nm": 1.75, "refractive_index_at_589_nm_by_polarisation": {"along a": 1.7, "along b": 1.8, "along c": 1.75}, "birefringence_at_long_wavelengths": 0.097, "birefringence_at_589_nm": 0.102, "abbe_number": 41, "onset_of_direct_absorption_at_1_per_μm_eV": 3.62, "onset_above_band_gap_eV": 0.07, "onset_of_direct_absorption_at_10_per_μm_eV": 5.96, "direct_absorption_at_589_nm_per_μm": 0, "efficiency_of_an_ideal_solar_cell_0.5_μm_thick_by_direct_absorption_percent": 0.7}, "structure": {"cell": {"a": 7.117, "b": 9.054, "c": 12.75}, "sites": [["U", "8f", 0, 0.2082, 0.0698], ["P", "8f", 0, 0.1092, 0.3575], ["O", "4a", 0, 0, 0], ["O", "8f", 0, 0.0576, 0.6231], ["O", "8f", 0, 0.1407, 0.2412], ["O", "16g", 0.1689, 0.1827, 0.4147]], "relaxed_in": "r²SCAN+U (U = 1 eV on uranium)", "starting_structure": "a calculated one from the Materials Project"}, "ground_state": {"method": "r²SCAN+U", "program": "dft", "energy_above_hull_meV_per_atom": 0, "magnetic_order": "antiferromagnetic"}, "notes_on_the_results": {"notes": ["Every transition is moved up by 1.47 eV, which makes the least direct gap 3.58 eV, as in HSE06. The band gap in HSE06 is 3.55 eV, and without phonons nothing is absorbed between the two.", "The transition across r²SCAN+U's least direct gap, at a point near k = (0.5, 0.25, 0), is forbidden or nearly so: its Kane energy 2|p|²/m is under 0.01 eV. No transition at that point up to 3.0 eV higher has a mean Kane energy of 1 eV.", "Some polarisation reaches 1 per μm at 3.59 eV, and at 3.77 eV all of them do, a spread of 0.18 eV. By axis, it is first reached at 3.63 eV along a, 3.59 eV along b and 3.77 eV along c.", "Up to 11 eV, the mean ε₂, smoothed, has 6 peaks, of which the lowest in energy and the most prominent are 0.30 at 4.5 eV, 2.9 at 7.2 eV, 1.9 at 8.0 eV and 2.4 at 9.3 eV.", "In a magnet one shift for all transitions is crude, and those within an ion's own shell, which colour many such crystals, are missing. Local fields, which are strong in a molecule or a molecular ion, would lower the index most along its bonds, and can halve the birefringence. With uranium, spin–orbit coupling could lower the edge by anything from almost nothing to about 1.2 eV, depending on which states form it. If p, d or f levels of uranium form a band edge, spin–orbit coupling mixes them, which can brighten a weak or forbidden transition, though not one that parity forbids, and can shrink the spread between polarisations. r²SCAN+U misplaces the f levels of uranium, so the transitions from or to them are unreliable."]}, "run_times": {"this_property": ["HSE06 single point with band energies, 2 runs (26 atoms, 18 k-points, bands at 8 k-points, spin-polarised): 8.5 to 12 min each on 16 vCPUs (AMD EPYC).", "PBEsol+U single point, 2 runs (26 atoms, 8 k-points, spin-polarised): 37 to 63 s each on 4 vCPUs (AMD EPYC).", "PBEsol+U search for the lowest filling of the orbitals (26 atoms, 8 k-points, spin-polarised, light settings): 2.9 min on 4 vCPUs (AMD EPYC).", "r²SCAN+U single point with independent-particle optics, 2 runs (26 atoms, 96 k-points, spin-polarised): 2.2 min (1 k-point for the optics, 87 empty bands) and 19 min (133 empty bands) on 16 vCPUs (AMD EPYC).", "Together these used 11 vCPU-hours."]}}